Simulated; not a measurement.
{"formula": "UMoB4", "space_group": "Cmmm", "property": "relaxed structure and formation energy", "method": {"name": "r²SCAN", "program": "dft", "known_error": "On compounds of Pa to Cm in our tests, with or without rVV10, it missed over 50 measured formation enthalpies by 0.07 to 0.08 eV per atom and 147 volumes by 2.2% on average."}, "notes": ["A learned potential took the relaxation's first steps, and DFT finished it. No distortion of lower symmetry was looked for, except any that an order of spins or orbitals brings, so the crystal may be unstable against one.", "The values with spin–orbit coupling rest on a further run, with no atom moved and the spins started along c. All the others leave it out. With Pa to Cm we haven't tested the coupling's effect on the formation energy, which can differ much between functionals.", "The hull is built from a list of measured and predicted phases of these elements, in the same method. Most of those were relaxed by a learned potential and then loosely by DFT, which in a few left the potential's cell as it was.", "In our tests the cohesive energies of 22 transition metals missed by 0.4 eV per atom on average, and a compound carries its elements' errors in proportion.", "In our tests the cohesive energies of Th to Cm missed by up to 1 eV per atom.", "The states at the Fermi level are averaged over about 0.1 eV.", "A label such as B1 counts that element's sites, in the structure's order.", "A partly filled 5f shell has several states in r²SCAN, and a calculation can end in one that is up to 0.1 eV per atom above the lowest, with another gap and another ranking of the magnetic orders. In our tests, r²SCAN's volumes for metals with moments on uranium ran from 4% too small to 7% too large.", "The moments on uranium are the spins alone, without the orbital moment, which opposes the spin and is usually as large or larger. The real moments on uranium, and their order, may be quite different, and in many such metals they vanish.", "Uranium has no stable isotope, so this crystal is radioactive.", "DFT can miss strong correlation in the 5f bands of uranium, so the real states at the Fermi level may be quite different.", "r²SCAN can give a metal moments that are too large, or that the real one lacks, and can choose the wrong order."], "structure": {"cell": {"a": 7.329, "b": 9.377, "c": 3.687}, "sites": [["U", "4i", 0, 0.1995, 0], ["Mo", "4g", 0.3207, 0, 0], ["B", "4h", 0.1218, 0, 0.5], ["B", "4j", 0, 0.4072, 0.5], ["B", "8q", 0.2246, 0.3416, 0.5]], "relaxed_in": "r²SCAN", "before_relaxation": {"source": "a calculated one from the Materials Project", "space_group": "Cmmm", "cell": {"a": 7.337, "b": 9.356, "c": 3.672}, "sites": [["U", "4i", 0, 0.199, 0], ["Mo", "4g", 0.3174, 0, 0], ["B", "4h", 0.1198, 0, 0.5], ["B", "4j", 0, 0.4068, 0.5], ["B", "8q", 0.2242, 0.3406, 0.5]]}}, "values": {"formation_energy_eV_per_atom": -0.578, "energy_above_hull_meV_per_atom": 4, "cohesive_energy_eV_per_atom": 6.55, "band_gap_eV": 0.0, "states_at_fermi_level_per_eV_per_atom": 0.44, "unenhanced_sommerfeld_coefficient_mJ_per_K2_per_mol_of_atoms": 1.04, "density_g_per_cm3": 9.89, "volume_Å3_per_atom": 10.56, "magnetic_order": "antiferromagnetic", "kind_of_order_is_decided_in_this_method": true, "net_moment_μB_per_formula_unit": 0.0, "formation_energy_with_spin_orbit_eV_per_atom": -0.598, "band_gap_with_spin_orbit_eV": 0.0, "states_at_fermi_level_with_spin_orbit_per_eV_per_atom": 0.49, "dimensions_of_bonding": 3, "is_polar": false, "nearest_neighbours_Å": {"B–B": 1.74, "Mo–B": 2.35, "U–B": 2.68}, "neighbours": {"U": "14 B at 2.68 to 2.81 Å, 4 Mo (2 at 3.00 and 2 at 3.11 Å) and 5 U (2 at 3.69, 1 at 3.74 and 2 at 3.79 Å)", "Mo": "10 B (2 at 2.35, 4 at 2.39 and 4 at 2.43 Å), 1 Mo at 2.63 Å and 4 U (2 at 3.00 and 2 at 3.11 Å)", "B1": "3 B (1 at 1.79 and 2 at 1.86 Å), 2 Mo at 2.35 Å and 4 U at 2.77 Å", "B2": "3 B (1 at 1.74 and 2 at 1.76 Å), 4 Mo at 2.43 Å and 2 U at 2.68 Å", "B3": "3 B (2 at 1.76 and 1 at 1.86 Å), 2 Mo at 2.39 Å and 4 U (2 at 2.76 and 2 at 2.81 Å)"}, "lowest_mixture_of_other_formulas": [{"formula": "U5Mo10B24", "space_group": "Pmmn", "share_of_atoms": 0.542, "formation_energy_eV_per_atom": -0.582, "structure_is_from": "the Materials Project"}, {"formula": "U2MoB6", "space_group": "Pbam", "share_of_atoms": 0.25, "formation_energy_eV_per_atom": -0.598, "structure_is_from": "the Materials Project"}, {"formula": "UB4", "space_group": "P4/mbm", "share_of_atoms": 0.208, "formation_energy_eV_per_atom": -0.564, "structure_is_from": "the Materials Project"}], "energy_above_that_mixture_meV_per_atom": 4}, "notes_on_the_results": {"notes": ["The formation energy is relative to α-U, bcc Mo and α-rhombohedral B.", "Another structure of this formula, one from the Materials Project in space group Pbam, lies 1 meV per atom above the crystal, which counts as a tie, and has nearly the same volume.", "The relaxed crystal is itself among the listed phases, one from the Materials Project, and the Materials Project or the COD lists a sample in its space group."]}, "run_times": {"relaxation_and_ground_state": ["r²SCAN single point, 4 runs (12 atoms): from 16 s (336 k-points, light settings) to 95 s (336 k-points, spin-polarised, light settings) on 4 vCPUs (AMD EPYC), summing to 3.1 min.", "r²SCAN single point, 17 runs (spin-polarised): from 19 s (12 atoms, 384 k-points, light settings) to 85 s (24 atoms, 480 k-points) on 16 vCPUs (AMD EPYC), summing to 10 min.", "r²SCAN relaxation, 4 runs (spin-polarised): from 97 s (24 atoms, 150 k-points, 6 steps) to 2.0 min (24 atoms, 180 k-points, 6 steps) on 16 vCPUs (AMD EPYC), summing to 7.2 min.", "r²SCAN single point with band energies (24 atoms, 480 k-points, bands at 271 k-points, spin-polarised): 1.9 min on 16 vCPUs (AMD EPYC).", "r²SCAN single point with density of states (24 atoms, 72 k-points, 576-point k-mesh for the density of states, spin-polarised): 31 s on 16 vCPUs (AMD EPYC).", "r²SCAN+SOC single point with density of states (24 atoms, 72 k-points, 576-point k-mesh for the density of states): 7.7 min on 16 vCPUs (AMD EPYC).", "Together these used 7.5 vCPU-hours."]}}